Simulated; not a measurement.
{"formula": "LiAcRuH6", "space_group": "P-6m2", "property": "effective masses", "method": {"name": "r²SCAN without spin–orbit coupling or phonons, as the bare bands' conductivity masses, averaged over each edge's carriers at 300 K", "program": "The DFT code and BoltzTraP2 26.3.1", "known_error": "We have no test on the edges of a gap that may lie between d levels, whose masses depend strongly on the functional."}, "notes": ["A carrier's mass is the harmonic mean over directions.", "The distance to the next band is the least at one k-point, among the states within 0.1 eV of the edge.", "Spin–orbit coupling on its heavy atoms can change the masses markedly."], "caution": "Some of these results are doubtful; see the notes after them.", "structure": {"cell": {"a": 4.818, "c": 4.606}, "sites": [["Li", "1a", 0, 0, 0], ["Ac", "1d", "1/3", "2/3", 0.5], ["Ru", "1e", "2/3", "1/3", 0], ["H", "6n", 0.8162, 0.1838, 0.2448]], "relaxed_in": "r²SCAN", "starting_structure": "a calculated one from the Alexandria database"}, "values": {"electron_mass_mₑ": 1.2, "electron_masses_by_direction_mₑ": {"in the ab plane": 2.0, "along c": 0.67}, "electron_density_of_states_mass_mₑ": 2.3, "effective_density_of_conduction_states_at_300_K_per_cm3": 8.5e+19, "conduction_bottom_at": "H", "distance_to_the_next_conduction_band_eV": 2.34, "hole_mass_mₑ": 1.9, "hole_masses_by_direction_mₑ": {"in the ab plane": 2.7, "along c": 1.2}, "hole_density_of_states_mass_mₑ": 3.7, "effective_density_of_valence_states_at_300_K_per_cm3": 1.8e+20, "valence_top_at": "M", "distance_to_the_next_valence_band_eV": 0.89}, "ground_state": {"method": "r²SCAN", "program": "dft", "energy_above_hull_meV_per_atom": 29, "magnetic_order": "none"}, "notes_on_the_results": {"notes": ["The gap of these bands, 0.22 eV, is well under HSE06's with spin–orbit coupling, 0.89, but HSE06 can overstate the gaps of such compounds, so either may be the nearer.", "The remaining notes are on the crystal's structure and ground state.", "In r²SCAN, a gap as narrow as this crystal's is often half the real one, or less."]}, "run_times": {"this_property": ["r²SCAN single point with band energies, 3 runs (9 atoms, 7×7×7 k-mesh): from 12 s (bands at 60 k-points) to 44 s (bands at 252 k-points) on 4 vCPUs (Intel Xeon), summing to 91 s.", "r²SCAN single point with band energies, 2 runs (9 atoms, 7×7×7 k-mesh, bands at 320 k-points): 9 to 13 s each on 16 vCPUs (Intel Xeon).", "BoltzTraP2, band interpolation and Boltzmann transport (9 atoms, 3 bands, 433 irreducible k-points): 6 s on 4 vCPUs (Intel Xeon).", "Together these used 12 vCPU-minutes."]}}